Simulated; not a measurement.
{"formula": "NaCrPuO6", "space_group": "C2/c", "property": "magnetic ground state among collinear orders", "method": {"name": "r²SCAN+U (U = 1 eV on Cr and 1 eV on Pu)", "program": "dft", "known_error": "Our tests don't give its error for the magnetic order of a compound of Np or Pu, and it can choose the wrong order, or give one to a crystal that really has none."}, "notes": ["The moments are spins alone, and a site's is that within a sphere whose radius is about 0.4 of its atom's shortest bond.", "A label such as O2 counts that element's sites, in the structure's order.", "The values with spin–orbit coupling rest on a further run, with no atom moved and the spins started along c. All the others leave it out. A small change in an actinide's spin doesn't show that the coupling matters little.", "The moments on plutonium are the spins alone, without the orbital moment, which opposes the spin and is usually as large or larger. The real moments on plutonium, and their order, may be quite different, or they may vanish.", "With spin–orbit coupling a gap in r²SCAN+U is usually too narrow, so it needn't be nearer the real one than the gap without."], "caution": "Some of these results are doubtful; see the notes after them.", "values": {"magnetic_order": "ferromagnetic", "kind_of_order_is_decided_in_this_method": false, "net_moment_μB_per_formula_unit": 3.0, "magnetisation_T": 0.26, "site_moments_μB": {"Pu": 2.4, "O2": -0.13}, "with_spin_orbit": {"sizes_of_spin_moments_μB": {"Pu": 2.28}, "net_spin_moment_μB_per_formula_unit": 2.88}, "without_it_on_the_same_k_points": {"sizes_of_spin_moments_μB": {"Pu": 2.4}, "net_spin_moment_μB_per_formula_unit": 3.0}, "list_of_orders": [{"order": "spins opposed in all of the Pu–Pu pairs at 4.30 Å, half at 5.54 Å and all at 6.74 Å", "energy_meV_per_magnetic_atom": -0.3}, {"order": "spins opposed in all of the Pu–Pu pairs at 4.30 Å, half at 5.54 Å and none at 6.74 Å", "energy_meV_per_magnetic_atom": -0.3}, {"order": "spins opposed in all of the Pu–Pu pairs at 4.30 Å, all at 5.54 Å and half at 6.74 Å", "energy_meV_per_magnetic_atom": -0.3}, {"order": "spins opposed in all of the Pu–Pu pairs at 4.30 Å, none at 5.54 Å and half at 6.74 Å", "energy_meV_per_magnetic_atom": -0.2}, {"order": "parallel spins", "energy_meV_per_magnetic_atom": 0}]}, "structure": {"cell": {"a": 4.298, "b": 12.171, "c": 10.286, "beta": 98.79}, "sites": [["Na", "4a", 0, 0, 0], ["Cr", "4e", 0, 0.4207, 0.25], ["Pu", "4e", 0, 0.6787, 0.25], ["O", "8f", 0.1446, 0.494, 0.6498], ["O", "8f", 0.1606, 0.1736, 0.1253], ["O", "8f", 0.2235, 0.1539, 0.666]], "relaxed_in": "r²SCAN+U (U = 1 eV on Cr and 1 eV on Pu)", "starting_structure": "a calculated one from the Alexandria database"}, "ground_state": {"method": "r²SCAN+U", "program": "dft", "energy_above_hull_meV_per_atom": 45}, "notes_on_the_results": {"notes": ["By their coarse meshes of k-points, the list's energies can be several meV off.", "The lowest orders that were compared lie within 1 meV per magnetic atom of each other, so in this method the crystal would order only below about 10 K, if at all, unless other pairs of spins couple more strongly.", "The crystal's relaxation moved far from the starting structure.", "The crystal's relaxation began in space group P-31c with 18 atoms in the primitive cell, and didn't keep that symmetry.", "The magnetic order is undecided, since the lowest states are too close to rank with confidence. One of them has opposed spins and no net moment, and the values are for another.", "No state is clearly lower than this one, of those found from 11 collinear starts. The list's distances and energies, per Pu, are from rougher runs with fewer k-points, on the structure relaxed from parallel spins. With the full k-points, and relaxed only where that promised a gain, the best other state lies 0.3 meV per Pu lower. That is so slight that parallel spins are shown by convention. The list leaves out further states, from 0.0 up.", "The electrons with a U may settle in several states, and this is the lowest that a search found in this cell. The orbitals with a U have less symmetry than the starting structure, and the atoms were free to follow. An order of f orbitals can distort a crystal far more here than it really does."]}}